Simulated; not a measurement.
{"material": "amorphous SiO₂/largely crystalline HfO₂ with an oxide layer of 75% Ge and 25% Gd", "family": "dipole layers between amorphous silica and largely crystalline hafnia", "design": {"dopant": "Gd", "codopant": "Ge", "share": 75}, "added_cations_1e14_per_cm2": {"Gd": 1.81, "Ge": 5.44}, "method": "Learned potentials made this structure. NEP89 quenched the two films, and PET-MAD relaxed them, and then, with every mass set to 25 u, melted the middle of the stack at 5000 K, held it at 3200 K for 4.5 ps, cooled it to 1400 K in 9 ps and then to 100 K, and relaxed it. r²SCAN in VASP at 420 eV (PAW, Γ point, dipole correction) then relaxed it for up to 12 steps, towards 0.12 eV/Å. Atoms tagged 0 stayed where the potentials put them, and those tagged 2 moved as one body. A threshold shift is the vacuum step of a blank, which is the same stack with a layer of HfO₂, less this stack's. The learned potential is poor for open 4f shells, so it melted Y in place of Gd, and only the DFT relaxation tells the two apart. There Gd is trivalent, with its 4f electrons held in the core, so their levels are left out of the gap. Our DFT code has no PAW file of Eu, Gd or Yb with 4f in the core, so VASP calculated these cells. The undoped ones are our DFT code's.", "check_against_measurements": "This method missed its check: for six elements, differences between mean shifts were 0.32 V off, where 0.25 was allowed and predicting no change gives 0.44. That supports a large change's direction, and not its size. The other quantities are unchecked. Measured with Gd alone, in other stacks: about −0.35 V from a cap of unknown dose, though +0.11 V without the gate's silicon overlayer (Caraveo-Frescas et al., Applied Physics Letters, 2012). No measured shift was compared for Ge.", "limits": "There is no silicon channel, gate metal or fixed charge, and the layer was put at the interface by hand. The potentials have no explicit long-range electrostatics. PET-MAD's energies favour large dipoles more than r²SCAN's do, so it probably exaggerates differences between layers. The slab's free faces can set its gap. The melt's height is fixed by an assumed volume for each oxide, which the added thickness mostly repeats.", "note": "This is one small glass. Its step scatters from glass to glass by 0.6 to 1.2 V, depending on the layer, so only the mean of many is a prediction. A state's shares are of its weight inside VASP's PAW spheres, and another division would give other shares.", "zero_of_the_shifts": "The blank only adds HfO₂ to HfO₂, which should shift nothing, yet its vacuum step lies 0.26 ± 0.05 V from that of the stack with no layer, for an unknown cause. So the zero of these shifts is unsure by about that much, and those from the blank were mostly more negative than the measured ones. This layer's mean shift is negative from the blank and positive from the stack with no layer, so the calculation doesn't show which way it moves a threshold.", "threshold_shift_of_all_cells_V": {"mean": -0.176, "standard_error": 0.08, "cells": 125, "mean_from_the_stack_with_no_layer": 0.092}, "r2SCAN": {"vacuum_step_hafnia_less_silica_eV": -2.081, "slab_gap_eV": 3.493, "highest_filled_state_shares": {"O": 0.91, "Si": 0.0, "Hf": 0.01, "Ge": 0.02, "Gd": 0.05}, "lowest_empty_state_shares": {"O": 0.16, "Si": 0.0, "Hf": 0.81, "Ge": 0.03, "Gd": 0.0}, "threshold_shift_V": 0.22, "largest_force_left_eV_per_angstrom": 0.234, "dopants": {"Gd": {"effective_coordination_number": 5.15, "oxygen_bond_angstrom": 2.266, "share_of_its_oxygens_on_Si": 0.3, "share_of_its_oxygens_on_Hf": 0.6}, "Ge": {"effective_coordination_number": 4.08, "oxygen_bond_angstrom": 1.769, "share_of_its_oxygens_on_Si": 0.33, "share_of_its_oxygens_on_Hf": 0.43}}, "Si_O_Si_bridges": 43, "oxygens_on_one_Si": 10, "O_O_bonds": 0}, "structure_from_the_learned_potentials": {"cell_angstrom": [10.5, 10.5, 29.0], "elements": "O O O O Si O Si O O O O O Si O O Si Si Si O Si Si O O O Si O Si O O Si O O O Si O O O O O Si Si O O Si O O O O O Si Si O O O O O O Si Si O Si O O O Si Si O O Si O O Si O Hf Hf O O O O O O O O O O O O Hf O O Hf Hf O O O Hf Hf O O Hf O Hf Hf O Hf Hf Hf Hf O O Hf O Hf O O O O O O O O O O Hf O O O O Hf Hf Hf Hf O O O O Hf O Hf O O Hf O O O Ge O O O O O O Ge Ge O O Ge Gd O Gd Ge O O O O Ge O", "tags": "01001111001000010100011011110001001000001110110010001011111100011010110121211222221112211222122211121112112111222212111121112122211212222221211111111111111111111111111", "positions_angstrom": [[7.958, 3.794, 7.619], [6.411, 8.661, 9.98], [5.118, 6.359, 5.319], [9.864, 5.05, 6.068], [3.138, 9.143, 9.587], [0.45, 3.117, 9.483], [2.762, 3.418, 11.243], [8.492, 8.39, 11.97], [9.252, 0.925, 7.77], [0.346, 1.408, 5.638], [4.25, 2.772, 11.55], [6.62, 9.999, 7.633], [1.799, 3.466, 8.582], [5.679, 4.941, 7.408], [5.818, 0.955, 5.46], [10.126, 8.156, 12.073], [1.825, 1.175, 6.315], [7.267, 7.753, 11.035], [1.164, 7.209, 6.526], [4.845, 2.131, 6.011], [5.746, 4.946, 5.775], [6.228, 3.581, 9.701], [6.64, 1.99, 11.788], [1.703, 10.051, 6.321], [0.286, 1.978, 10.612], [4.859, 9.383, 12.459], [6.326, 5.755, 13.133], [6.044, 4.504, 12.163], [5.318, 7.782, 7.649], [0.31, 5.913, 7.1], [3.46, 8.271, 5.974], [2.331, 4.8, 11.976], [8.858, 8.914, 8.8], [5.643, 9.071, 8.582], [3.828, 7.847, 10.341], [2.117, 8.838, 8.399], [7.311, 4.863, 5.31], [4.976, 3.59, 5.259], [1.847, 2.175, 7.603], [2.095, 8.552, 6.801], [9.39, 7.484, 9.371], [5.179, 5.969, 14.236], [8.066, 0.447, 10.273], [9.296, 1.217, 6.141], [8.185, 0.58, 13.128], [2.981, 3.716, 9.625], [4.357, 10.012, 8.9], [9.771, 6.56, 8.125], [8.126, 6.74, 10.072], [6.4, 3.652, 8.092], [5.002, 7.804, 6.049], [8.697, 2.614, 5.565], [0.032, 7.847, 10.491], [8.28, 0.032, 5.592], [0.073, 0.496, 9.916], [9.448, 2.235, 11.531], [2.866, 7.591, 12.801], [9.183, 0.016, 9.135], [8.126, 1.286, 11.671], [7.743, 5.468, 13.862], [6.719, 10.214, 5.996], [3.318, 1.574, 5.737], [5.481, 2.404, 7.521], [1.658, 2.23, 11.488], [7.979, 0.436, 14.737], [8.514, 4.124, 6.123], [2.613, 9.757, 10.991], [6.064, 8.851, 5.371], [5.79, 3.265, 11.221], [6.34, 6.998, 12.1], [1.253, 4.799, 7.832], [3.615, 8.642, 11.821], [6.257, 2.387, 21.918], [8.864, 9.322, 19.553], [7.722, 2.384, 23.31], [1.484, 3.176, 16.556], [10.187, 5.874, 18.149], [1.004, 5.887, 21.921], [1.004, 9.391, 21.917], [1.007, 2.39, 21.927], [8.98, 9.4, 21.72], [3.768, 7.641, 23.676], [9.581, 0.675, 19.904], [9.923, 2.736, 17.764], [2.401, 3.972, 19.482], [6.574, 4.132, 23.74], [3.731, 9.401, 21.721], [0.983, 7.544, 18.405], [2.234, 5.974, 17.862], [3.766, 4.139, 23.687], [5.144, 7.635, 22.211], [7.727, 5.884, 23.309], [9.799, 4.103, 15.308], [1.329, 7.64, 23.729], [8.982, 2.388, 21.728], [5.138, 0.637, 22.21], [6.073, 7.921, 18.441], [4.698, 9.367, 18.135], [7.106, 2.223, 18.325], [10.388, 0.64, 22.212], [3.793, 7.983, 16.009], [5.996, 4.043, 18.016], [3.385, 9.535, 19.637], [6.58, 7.635, 23.736], [3.646, 5.901, 19.548], [3.855, 6.043, 15.633], [7.727, 9.389, 23.306], [3.617, 2.236, 19.691], [7.006, 7.964, 16.667], [2.348, 0.76, 19.553], [2.476, 5.887, 23.306], [6.254, 9.386, 21.921], [2.475, 2.388, 23.315], [9.014, 4.139, 23.683], [10.15, 4.067, 20.021], [1.322, 0.637, 23.739], [4.307, 4.313, 16.591], [9.696, 8.671, 17.726], [2.086, 9.17, 17.889], [7.596, 4.404, 19.408], [9.014, 0.636, 23.685], [10.224, 7.691, 20.073], [4.905, 4.136, 19.95], [8.868, 5.855, 19.68], [6.571, 0.637, 23.735], [5.159, 6.088, 18.144], [3.764, 0.64, 23.683], [1.326, 4.141, 23.741], [10.392, 7.64, 22.208], [8.754, 2.503, 19.417], [3.356, 2.548, 16.087], [10.39, 4.136, 22.215], [4.869, 7.633, 20.14], [8.981, 5.89, 21.724], [9.018, 7.641, 23.677], [3.734, 5.885, 21.724], [2.475, 9.392, 23.305], [3.731, 2.392, 21.729], [5.139, 4.133, 22.215], [7.679, 7.455, 19.589], [6.255, 5.883, 21.924], [0.915, 4.241, 18.209], [4.863, 0.639, 20.132], [3.678, 0.443, 16.173], [4.073, 2.646, 14.376], [8.672, 8.255, 16.286], [4.573, 2.293, 17.859], [1.32, 9.223, 15.383], [0.213, 6.802, 12.828], [2.698, 0.182, 13.52], [8.775, 9.571, 15.156], [8.567, 1.65, 15.652], [1.857, 6.177, 13.005], [10.144, 2.472, 15.896], [6.393, 0.428, 15.119], [0.617, 1.398, 14.836], [1.117, 10.355, 14.035], [5.928, 0.552, 17.373], [9.322, 6.761, 15.69], [4.71, 0.794, 13.448], [2.832, 9.398, 16.279], [7.284, 4.747, 16.639], [2.377, 7.606, 19.857], [0.182, 9.514, 12.786], [2.219, 5.668, 14.631], [8.457, 5.231, 15.434], [7.222, 9.81, 18.661]]}, "structure_after_r2SCAN": {"cell_angstrom": [10.5, 10.5, 29.0], "elements": "O O O O Si O Si O O O O O Si O O Si Si Si O Si Si O O O Si O Si O O Si O O O Si O O O O O Si Si O O Si O O O O O Si Si O O O O O O Si Si O Si O O O Si Si O O Si O O Si O Hf Hf O O O O O O O O O O O O Hf O O Hf Hf O O O Hf Hf O O Hf O Hf Hf O Hf Hf Hf Hf O O Hf O Hf O O O O O O O O O O Hf O O O O Hf Hf Hf Hf O O O O Hf O Hf O O Hf O O O Ge O O O O O O Ge Ge O O Ge Gd O Gd Ge O O O O Ge O", "tags": "01001111001000010100011011110001001000001110110010001011111100011010110121211222221112211222122211121112112111222212111121112122211212222221211111111111111111111111111", "positions_angstrom": [[7.958, 3.794, 7.619], [6.387, 8.662, 9.984], [5.118, 6.359, 5.319], [9.864, 5.05, 6.068], [3.147, 9.114, 9.576], [0.453, 3.098, 9.489], [2.739, 3.293, 11.231], [8.434, 8.268, 11.946], [9.252, 0.925, 7.77], [0.346, 1.408, 5.638], [4.214, 2.553, 11.431], [6.62, 9.999, 7.633], [1.799, 3.466, 8.582], [5.679, 4.941, 7.408], [5.818, 0.955, 5.46], [10.065, 8.038, 12.034], [1.825, 1.175, 6.315], [7.204, 7.681, 11.001], [1.164, 7.209, 6.526], [4.845, 2.131, 6.011], [5.746, 4.946, 5.775], [6.228, 3.572, 9.693], [6.649, 2.036, 11.778], [1.703, 10.051, 6.321], [0.267, 1.93, 10.586], [4.868, 9.163, 12.412], [6.157, 5.656, 13.054], [5.651, 4.466, 12.102], [5.318, 7.782, 7.649], [0.31, 5.913, 7.1], [3.46, 8.271, 5.974], [2.289, 4.64, 11.999], [8.858, 8.914, 8.8], [5.643, 9.071, 8.582], [3.804, 7.77, 10.268], [2.117, 8.838, 8.399], [7.311, 4.863, 5.31], [4.976, 3.59, 5.259], [1.847, 2.175, 7.603], [2.095, 8.552, 6.801], [9.339, 7.46, 9.348], [5.105, 5.94, 14.228], [8.013, 0.476, 10.205], [9.296, 1.217, 6.141], [8.122, 0.478, 13.005], [2.975, 3.686, 9.636], [4.357, 10.012, 8.9], [9.771, 6.56, 8.125], [8.051, 6.705, 9.992], [6.4, 3.652, 8.092], [5.002, 7.804, 6.049], [8.697, 2.614, 5.565], [-0.013, 7.744, 10.47], [8.28, 0.032, 5.592], [0.047, 0.451, 9.904], [9.439, 2.204, 11.51], [2.803, 7.413, 12.705], [9.156, 0.009, 9.113], [8.101, 1.284, 11.612], [7.578, 5.176, 13.666], [6.719, 10.214, 5.996], [3.318, 1.574, 5.737], [5.481, 2.404, 7.521], [1.652, 2.089, 11.454], [7.851, 0.219, 14.582], [8.514, 4.124, 6.123], [2.644, 9.688, 11.01], [6.064, 8.851, 5.371], [5.705, 3.21, 11.164], [6.273, 6.882, 12.021], [1.253, 4.799, 7.832], [3.587, 8.477, 11.787], [5.98, 2.195, 21.673], [8.646, 9.13, 19.314], [7.444, 2.192, 23.066], [1.276, 2.988, 16.416], [9.972, 5.689, 17.945], [0.726, 5.695, 21.676], [0.727, 9.199, 21.673], [0.729, 2.198, 21.682], [8.702, 9.208, 21.475], [3.491, 7.449, 23.432], [9.336, 0.484, 19.691], [9.726, 2.566, 17.604], [2.177, 3.785, 19.283], [6.297, 3.94, 23.495], [3.454, 9.209, 21.476], [0.77, 7.354, 18.188], [2.027, 5.785, 17.664], [3.489, 3.947, 23.442], [4.867, 7.443, 21.966], [7.449, 5.692, 23.064], [9.596, 3.842, 15.098], [1.052, 7.448, 23.485], [8.705, 2.196, 21.483], [4.861, 0.445, 21.965], [5.856, 7.746, 18.248], [4.489, 9.154, 17.974], [6.891, 2.042, 18.145], [10.111, 0.448, 21.968], [3.601, 7.896, 15.82], [5.782, 3.829, 17.817], [3.131, 9.355, 19.402], [6.302, 7.443, 23.491], [3.406, 5.725, 19.316], [3.786, 5.944, 15.626], [7.449, 9.197, 23.062], [3.371, 2.046, 19.457], [6.808, 7.683, 16.5], [2.109, 0.583, 19.31], [2.199, 5.695, 23.062], [5.976, 9.194, 21.676], [2.198, 2.196, 23.07], [8.736, 3.947, 23.439], [9.91, 3.901, 19.814], [1.045, 0.445, 23.494], [4.173, 4.086, 16.36], [9.477, 8.467, 17.507], [1.868, 8.963, 17.708], [7.375, 4.232, 19.183], [8.736, 0.444, 23.44], [9.993, 7.505, 19.846], [4.679, 3.991, 19.714], [8.636, 5.676, 19.451], [6.294, 0.445, 23.491], [4.844, 5.962, 17.822], [3.487, 0.448, 23.438], [1.048, 3.949, 23.497], [10.114, 7.448, 21.963], [8.534, 2.324, 19.21], [3.145, 2.397, 15.881], [10.113, 3.944, 21.971], [4.645, 7.39, 19.912], [8.704, 5.698, 21.479], [8.741, 7.449, 23.432], [3.456, 5.693, 21.479], [2.198, 9.2, 23.06], [3.454, 2.2, 21.484], [4.861, 3.941, 21.97], [7.458, 7.271, 19.39], [5.978, 5.691, 21.68], [0.687, 4.067, 18.037], [4.602, 0.455, 19.906], [3.414, 0.347, 16.204], [3.811, 2.425, 14.161], [8.461, 8.002, 16.073], [4.375, 2.151, 17.688], [1.03, 9.12, 15.292], [0.151, 6.703, 12.815], [2.72, -0.202, 13.612], [8.517, 9.265, 14.89], [8.539, 1.295, 15.59], [1.783, 6.031, 12.991], [10.042, 2.259, 15.737], [6.256, 0.3, 14.913], [0.578, 1.317, 14.591], [1.039, 10.221, 13.905], [5.692, 0.374, 17.16], [9.142, 6.513, 15.498], [4.662, 0.68, 13.154], [2.605, 9.282, 16.08], [7.098, 4.513, 16.457], [2.139, 7.405, 19.651], [0.116, 9.443, 12.638], [2.152, 5.533, 14.619], [8.276, 4.98, 15.25], [7.005, 9.598, 18.44]]}, "run_times": ["melt and quench of 2 cells with the learned potential PET-MAD, 64 runs (167 atoms): 2,115 to 6,260 s each on 4 vCPUs (AMD EPYC, Intel Xeon).", "r²SCAN relaxation in VASP, 127 runs (167 atoms): 898 to 16,058 s each on 16 vCPUs (AMD EPYC, Intel Xeon).", "HSE06 single point in VASP, 4 runs (167 atoms): 1,691 to 2,529 s each on 16 vCPUs (AMD EPYC).", "r²SCAN relaxation in VASP, with no result as it passed its time limit: 24,004 s on 16 vCPUs (AMD EPYC)."]}